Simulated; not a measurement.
{"formula": "BaTe", "space_group": "P6_3/mmc", "property": "point defect", "of": {"defect": "interstitial Ba"}, "method": {"name": "HSE06 supercell at one k-point, with the atoms held where r²SCAN+rVV10 left them after a search in PBEsol, and corrected for its size", "program": "VASP 6.6.1, with our DFT code for the band gap and the permittivities, and pydefect 0.10.1 for the correction"}, "notes": ["Charges from +2 to −2 were calculated, in a supercell of 48 atoms whose images lie 9.6 Å apart. There, at one mean-value k-point, away from Γ, VASP relaxed ten defect structures with PBEsol, and then, with r²SCAN+rVV10, the best at each charge that the defect held. A relaxation stops, often at its first step in the second functional, once it is predicted to gain under 4 meV more in the first or 8 meV in the second, and that gain is counted. One that runs out of steps may have up to 50 meV left. The size correction (after Kumagai and Oba) uses a static permittivity of 9.3 to 13.2 by axis.", "Each charge's spin was chosen at a k-point that splits degenerate levels, and in PBEsol unless another came close there, so a higher one may be the true one. Only the nearest neighbours are listed, so longer bonds may be left out.", "The remaining notes are on the crystal's structure and ground state.", "The gap in r²SCAN+rVV10 is typically 20 to 30% too narrow, by our tests."], "caution": "Some of these results are doubtful; see the notes after them.", "values": {"host_band_gap_eV": 2.01, "stable_charges": null, "transition_levels": [{"charges": "+2/0", "above_valence_band_eV": null, "below_conduction_band_eV": null}]}, "structure": {"cell": {"a": 4.803, "c": 8.586}, "sites": [["Ba", "2c", "1/3", "2/3", 0.25], ["Te", "2a", 0, 0, 0]], "relaxed_in": "r²SCAN+rVV10", "starting_structure": "a calculated one from the Alexandria database"}, "ground_state": {"method": "r²SCAN+rVV10", "program": "our DFT code", "energy_above_hull_meV_per_atom": 79, "magnetic_order": "none"}, "notes_on_the_results": {"notes": ["VASP then ran HSE06 on three of the defect's structures and on the perfect cell, with the atoms held. Those are the states that were stable in r²SCAN or might become so, and the hybrid hasn't tested any other charge. The valence-band top is the perfect cell's highest level, moved by r²SCAN's step from its k-point to the true top, and the gap of 2.0 eV is HSE06's by our DFT code. These values leave out spin–orbit coupling, which narrows the ground state's gap by 0.09 eV.", "The study in r²SCAN has these doubts. A separate search, for the crystal's doping limits, found this defect lower, with a formation energy at the valence-band top of 0.67 eV at a charge of +1. So which charges are stable isn't settled, nor is any level or energy that this undercuts. Whether a charge more negative than +1 is stable isn't known, since that turns on an energy that this method can't give. The hybrid ran only on its structures, so a level beside a charge of +2, +1 and 0 isn't settled here either.", "As the Fermi level rises through the gap, the defect's charge seems to go from +2 to 0. (+2/0) isn't settled: at a charge of +1, the search for a trapped electron found only one that has at most a quarter of its orbital on any one atom, and whose depth this method can't give. Such a carrier can still be a small polaron that one atom shares with its neighbours. By r²SCAN or r²SCAN+rVV10, with the self-interaction taken out, most that we examined had over two thirds of their orbital on seven atoms. Whatever that state's energy, the charges +2 and 0 cross 1.70 eV above the valence-band top and 0.30 eV below the conduction-band bottom. The charge of 0 may not be stable at all, since the state at a charge of +1 may lie lower. No negative state was found to be stable in the gap (though the crossing (0/−1) lies only 0.24 eV inside the conduction band).", "Counting from the valence-band top, the study from r²SCAN+rVV10's energies, in the same gap, has (+2/0) unsettled at 1.61 eV. Not all of that study's levels are settled.", "At a charge of +2, it has 3 Ba at 3.21 Å and 6 Te at 3.43 Å. At a charge of 0, with two unpaired electrons and 61% of the atoms' spin on four Ba, it has 3 Ba at 3.22 Å and 6 Te at 3.41 to 3.48 Å.", "The remaining notes are on the crystal's structure and ground state.", "The crystal lies 79 meV per atom above another structure of this formula, a measured one (COD 9008602) in space group Fm-3m."], "on_the_method": {"known_error": "This sort of defect wasn't checked systematically, but donors' levels deeper than 0.1 eV were 0.3 eV from measured ones on average, and anion vacancies' 0.5 eV."}}, "run_times": {"this_property": ["Our DFT code, r²SCAN single point, 2 runs (4 atoms): 4 s (75 k-points) and 5 s (320 k-points) on 4 vCPUs (AMD EPYC).", "Our DFT code, r²SCAN single point with band energies, 3 runs (4 atoms): from 5 s (75 k-points, bands at 19 k-points) to 7 s (144 k-points, bands at 4 k-points) on 4 vCPUs, summing to 19 s.", "Our DFT code, HSE06 single point with band energies (4 atoms, 75 k-points, bands at 1 k-point): 20 s on 16 vCPUs (Intel Xeon).", "Our DFT code, r²SCAN DFPT Γ-point phonons, permittivity and Born charges with their ground state (4 atoms, 144 k-points, 405-point k-mesh for the density and further k-points of its own for the field's response): 99 s on 4 vCPUs (Intel Xeon).", "pydefect, finite-size charge corrections, 18 runs: 2 to 6 s each on 4 vCPUs, summing to 60 s.", "Its runs, timed or not, include those on the perfect crystal, and the semilocal search for the defect's structures."]}}